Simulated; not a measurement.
{"formula": "Ba2CuTeO6", "space_group": "P-1", "property": "relaxed structure and ground state", "method": {"name": "r²SCANh", "program": "dft", "in_general": "The crystal is relaxed with density functional theory in a plane-wave PAW code, using r²SCANh, a hybrid of r²SCAN with a tenth of exact exchange, with spin. DFT starts from a learned potential's guess (PET-MAD or PET-OMat) where that lies near the starting structure, and from the starting structure too where the guess goes far. A few collinear magnetic orders are tried wherever a moment survives, and the relaxation keeps the starting symmetry unless such an order lowers it. All this is at 0 K, for perfectly ordered crystals, without zero-point energy, spin–orbit coupling, a Hubbard U or long-range dispersion forces. Here r²SCAN relaxes each crystal first and searches its magnetic orders. r²SCANh then relaxes it again on a coarser k-mesh, and its energy is corrected to the usual mesh by the change that r²SCAN shows between the two. That leaves an error of about 2 meV per atom in an insulator, and up to 20 in a metal. Where both functionals give a crystal no moments and a gap of over 0.15 eV, and r²SCAN shows that the coarser mesh displaces its structure, that is corrected in the same way."}, "structure": {"cell": {"a": 5.708, "b": 5.866, "c": 10.098, "alpha": 74.14, "beta": 88.84, "gamma": 61.04}, "sites": [["Ba", "2i", 0.1278, 0.7396, 0.378], ["Ba", "2i", 0.2916, 0.4348, 0.8509], ["Cu", "2i", 0.3971, 0.1843, 0.215], ["Te", "1a", 0, 0, 0], ["Te", "1f", 0.5, 0, 0.5], ["O", "2i", 0.1572, 0.6399, 0.1255], ["O", "2i", 0.1644, 0.0973, 0.1241], ["O", "2i", 0.1674, 0.2002, 0.3752], ["O", "2i", 0.3229, 0.8848, 0.9085], ["O", "2i", 0.3711, 0.2734, 0.5938], ["O", "2i", 0.3798, 0.7962, 0.6406]], "relaxed_in": "r²SCANh", "starting_structure": "a calculated one from the Open Quantum Materials Database", "before_relaxation": {"space_group": "C2/m", "cell": {"a": 10.242, "b": 5.714, "c": 10.159, "beta": 108.12}, "sites": [["Ba", "4i", 0.1287, 0, 0.3735], ["Ba", "4i", 0.2848, 0, 0.8555], ["Cu", "4i", 0.4066, 0, 0.2169], ["Te", "2a", 0, 0, 0], ["Te", "2d", 0, 0.5, 0.5], ["O", "4i", 0.1859, 0, 0.1251], ["O", "4i", 0.3626, 0, 0.5949], ["O", "8j", 0.0502, 0.2431, 0.8876], ["O", "8j", 0.1046, 0.2678, 0.6326]]}}, "values": {"volume_Å3_per_atom": 14.1, "density_g_per_cm3": 6.62, "formation_energy_eV_per_atom": -2.024, "band_gap_eV": 2.64, "least_direct_gap_eV": 2.72, "magnetic_order": "antiferromagnetic", "net_spin_moment_μB_per_formula_unit": 0.0, "largest_atomic_spin_moment_μB": 0.71}, "notes_on_the_results": {"notes": ["Relaxed Ba₂CuTeO₆: space group P-1, 20 atoms in the primitive cell, 14.10 Å³ per atom, 6.62 g/cm³", "The crystal began in space group C2/m with 20 atoms in the primitive cell, and lost some of that symmetry.", "Neighbours: Ba1 has 11 O at 2.71 to 3.21 Å [1 more O at 3.34 Å]. Ba2 has 12 O at 2.79 to 3.25 Å [distorted BaO₁₂ cuboctahedron]. Cu has 6 O (5 at 1.96 to 2.24 and 1 at 2.55 Å) [CuO₆ octahedron, uneven bonds, angles 70 to 99°]. Te1 and Te2 have 6 O at 1.90 to 1.94 Å [TeO₆ octahedron, angles 85 to 95°]. O1, O3 and O6 have 1 Te at 1.90 to 1.93 Å, 1 Cu at 2.02 to 2.24 Å (Te–O–Cu 87 to 162°) and 4 Ba at 2.75 to 3.25 Å. O2 has 1 Te at 1.93 Å, 1 Cu at 1.96 Å (Te–O–Cu 165°) and 4 Ba at 2.79 to 3.22 Å. O4 has 1 Te at 1.94 Å, 1 Cu at 1.96 Å (Te–O–Cu 169°) and 3 Ba (1 at 2.83, 1 at 2.94 and 1 at 3.03 Å). O5 has 1 Te at 1.92 Å, 1 Cu at 2.55 Å and 4 Ba at 2.71 to 2.95 Å. The shortest Cu–Te distance is 2.75 Å, Ba–Cu 3.40 Å, Ba–Te 3.50 Å and Ba–Ba 3.88 Å.", "DFT ends in this structure both from the starting structure and from a learned potential's guess. Those two relaxations were in r²SCAN, from whose result r²SCANh went on.", "Formation energy: −2.024 eV per atom, from bcc Ba (space group Im-3m), fcc Cu (space group Fm-3m), trigonal Te (space group P3_121) and O₂ molecules.", "Magnetism: antiferromagnetic, with no net moment. Spins are opposed in all of the Cu–Cu pairs at 5.23 Å and in none at 5.37 Å. The spins form alternating (1 0 −2) layers, 3.7 Å apart. The moments within atomic spheres, whose radii are about 0.4 of each atom's shortest bond and so grow with it, are Cu ±0.71, O6 ±0.08, O3 ±0.08 μB. r²SCAN searched the magnetic orders from 13 collinear starts, and its best with opposed spins was then relaxed in r²SCANh, as were parallel spins. In r²SCANh it lies 7.5 meV per Cu below them. In r²SCAN itself, the best order with opposed spins lies 10.1 meV per Cu below parallel spins.", "r²SCAN had relaxed the crystal to 14.23 Å³ per atom.", "Band gap (r²SCANh): 2.64 eV, indirect. The least direct gap is 2.72 eV. That is in the zone of the magnetic cell, which is twice as large as the crystal's primitive cell and folds its bands. On this structure r²SCAN's gap is 1.18 eV, and its least direct gap is 1.23 eV."]}, "run_times": {"this_calculation": ["r²SCAN single point, 3 runs (20 atoms): from 9 s (50 k-points, light settings) to 14 s (32 k-points, spin-polarised) on 4 vCPUs (AMD EPYC), summing to 37 s.", "r²SCAN single point, 30 runs (spin-polarised): from 5 s (20 atoms, 50 k-points, light settings) to 76 s (40 atoms, 96 k-points) on 16 vCPUs, summing to 9.5 min.", "r²SCAN relaxation, 3 runs (spin-polarised): from 14 s (20 atoms, 32 k-points, 6 steps) to 2.4 min (40 atoms, 96 k-points, 10 steps) on 16 vCPUs (AMD EPYC), summing to 3.0 min.", "r²SCANh single point, 2 runs (40 atoms, 12 k-points, spin-polarised): 1.8 to 2.0 min each on 32 vCPUs (Intel Xeon).", "PBEsol+U single point, 4 runs (40 atoms, 6 k-points, spin-polarised): 13 to 15 s each on 4 vCPUs (AMD EPYC), summing to 57 s.", "PBEsol+U search for the lowest filling of the orbitals, 2 runs (40 atoms, 6 k-points, spin-polarised, light settings): 19 to 22 s each on 4 vCPUs (AMD EPYC).", "r²SCANh single point, 2 runs (40 atoms, 12 k-points, spin-polarised): 4.8 to 18 min each on 32 vCPUs.", "r²SCANh relaxation, 2 runs (40 atoms, 12 k-points, spin-polarised, 6 steps): 2.1 to 10 min each on 32 vCPUs.", "r²SCAN single point with band energies, 3 runs (40 atoms, 84 k-points, spin-polarised): from 73 s (bands at 15 k-points) to 2.0 min (bands at 29 k-points) on 16 vCPUs, summing to 4.5 min.", "r²SCANh single point with band energies (40 atoms, 16 k-points, bands at 2 k-points, spin-polarised): 80 s on 32 vCPUs (Intel Xeon).", "Together these used 26 vCPU-hours."]}}